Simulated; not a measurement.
{"material": "amorphous Hf₆₃Zr₃₇ oxide", "family": "amorphous high-κ oxides", "design": {"base": "Hf", "second": "Zr", "second_percent": 37, "third": null, "third_percent": 0, "fourth": null, "fourth_percent": 0, "nitrogen": 0}, "nominal_atomic_percent": {"Hf": 21.0, "O": 66.67, "Zr": 12.33}, "method": "One cell of this glass, which learned potentials quenched from the melt and DFT then relaxed. One cell's values scatter about the glass's. Springs kept the hot anions from pairing. So fast a quench leaves more disorder than a real glass has, and the composition may really crystallise or unmix. VASP then calculated the cells in r²SCAN+rVV10 at one k-point, without spin. A cell counts as relaxed if no force is over 0.15 eV/Å. A learned potential proposes how the ions follow a strain or a field, and directions in which it slides are pinned. That can leave one cell's modulus a fifth too high. The moduli are Voigt's averages, an upper bound. Neighbours are counted within 1.32 times the cation's usual distance to its three nearest anions, and their means are over the cations. The mean bond length averages each kind of bond's median. The formation energy is from the elements' crystals and molecules, whose runs had their own cutoff and k-meshes, with no correction. The electrons' responses are plain r²SCAN's. The spectrum is of independent electrons on a finer mesh, with the empty bands raised by HSE06's shift. Tauc's line is fitted where α is 30,000 to 200,000 per cm, and no gap is given where it ends well below the cells' lowest transitions. The index is at 633 nm, from ε∞ in a finite field, with that spectrum's dispersion.", "check_against_measurements": {"summary": "Against measurements on dense films and bulk glasses of oxides and oxynitrides, this method's mean error, and its root-mean-square error in a change, were: density 1% low and 5% (45 cases); Young's modulus 18% low and 21% (29 cases); index 1% high and 3% (34 cases); dielectric constant κ 3% low and 37% (76 cases); Tauc gap 13% low and 23% (31 cases, and 1 with no value). Over amorphous materials of all sorts, they were 1% high and 2% for 50 bond lengths, and 1% high and 13% for 53 coordination numbers. No formation energy or thermal conductivity was compared.", "properties": {"density": {"bar": "met", "least_change_taken_as_resolved": "12%"}, "Young's modulus": {"bar": "missed, with an error in a change of 21% (23% among films), against a bar of 11% and 64% for predicting no change", "least_change_taken_as_resolved": "26%"}, "refractive index": {"bar": "missed, with an error in a change of 4.1% among films, against a bar of 3.5% and 19% for predicting no change", "least_change_taken_as_resolved": "7%"}, "dielectric constant κ": {"bar": "missed, with an error in a change of 37% (45% among films), against a bar of 15% and 90% for predicting no change", "least_change_taken_as_resolved": "57%"}, "Tauc gap": {"bar": "missed, with an error in a change of 23%, against a bar of 9% and 39% for predicting no change", "least_change_taken_as_resolved": "26%"}, "mean bond length": {"bar": "missed, with an error in a change of 2.7% among films, against a bar of 2% and 22% for predicting no change", "least_change_taken_as_resolved": "4%"}, "mean coordination number": {"bar": "missed, with an error in a change of 13% (15% among films), against a bar of 10% and 69% for predicting no change", "least_change_taken_as_resolved": "17%"}}}, "known_limit": "In the comparison with measurements, five of nine films with much La or Zr had a calculated κ of 1.6 to 1.8 times the measured one, though two of LaLuO₃ had a third too little. So a rise in κ that comes from adding either may not be real.", "atoms_in_the_cell": {"Hf": 21, "O": 68, "Zr": 13}, "density_g_per_cm3": 7.87, "youngs_modulus_gpa": 136.409, "mean_coordination": 6.412, "mean_bond_length_angstrom": 2.123, "formation_energy_ev_per_atom": -3.683, "bulk_modulus_gpa": 139.552, "shear_modulus_gpa": 51.01, "failures": [], "structure_from_the_learned_potential": {"cubic_cell_side_angstrom": 10.849, "positions_angstrom": {"Hf": [[9.465, 5.576, 4.387], [2.161, 5.018, 4.562], [3.809, 8.267, 0.286], [4.385, 2.553, 5.989], [8.578, 1.489, 10.566], [0.602, 8.33, 3.403], [9.612, 7.953, 7.582], [10.364, 9.538, 0.362], [1.59, 1.089, 5.151], [5.487, 5.229, 0.023], [3.07, 3.511, 9.217], [7.784, 8.154, 4.498], [7.105, 10.18, 1.907], [4.225, 6.097, 7.947], [0.818, 1.4, 9.92], [10.772, 4.082, 7.354], [6.865, 8.189, 10.036], [4.99, 6.848, 3.4], [4.825, 0.813, 10.484], [8.549, 5.227, 9.373], [2.52, 8.044, 5.914]], "O": [[6.714, 0.935, 0.372], [6.232, 0.464, 3.292], [9.935, 7.703, 4.434], [6.422, 6.401, 4.647], [10.268, 5.924, 8.326], [1.629, 4.755, 8.286], [3.071, 9.153, 1.961], [5.703, 6.719, 6.974], [5.59, 0.861, 5.793], [6.368, 4.963, 8.774], [6.7, 9.612, 8.789], [5.276, 2.897, 4.152], [2.865, 1.472, 9.401], [8.632, 2.057, 3.242], [6.205, 8.675, 3.168], [4.059, 8.192, 4.489], [1.959, 4.049, 2.499], [6.336, 3.284, 6.506], [8.97, 0.085, 1.271], [1.294, 10.714, 0.251], [5.341, 1.038, 8.394], [3.968, 5.155, 3.653], [10.539, 0.267, 5.271], [10.022, 5.191, 0.033], [8.379, 8.54, 0.605], [4.8, 6.736, 1.357], [10.23, 5.143, 2.611], [4.996, 2.968, 10.019], [8.214, 1.2, 6.01], [2.732, 3.04, 4.848], [2.113, 7.407, 10.647], [8.532, 6.764, 6.101], [5.133, 7.227, 9.731], [5.722, 9.405, 0.582], [8.181, 6.66, 3.019], [0.37, 2.366, 6.304], [8.541, 9.766, 3.486], [8.07, 4.244, 4.816], [8.609, 4.259, 7.552], [10.307, 2.222, 0.645], [9.911, 0.17, 9.732], [10.591, 8.316, 9.474], [5.239, 4.025, 1.555], [3.705, 5.257, 9.888], [8.992, 9.806, 7.228], [0.685, 7.811, 6.991], [0.307, 10.054, 2.342], [3.046, 5.999, 6.121], [7.867, 3.374, 10.148], [1.587, 3.289, 10.61], [3.37, 0.503, 3.957], [0.221, 4.928, 5.459], [7.4, 6.071, 0.167], [2.935, 7.669, 8.054], [1.577, 9.511, 4.74], [0.97, 1.452, 3.239], [10.746, 7.766, 1.493], [3.687, 1.42, 1.302], [1.782, 6.914, 4.038], [6.635, 9.331, 5.715], [3.78, 9.966, 9.871], [4.105, 3.926, 7.504], [2.977, 1.324, 6.7], [7.968, 1.337, 8.511], [3.718, 9.66, 6.473], [10.435, 2.506, 8.663], [1.018, 0.115, 8.047], [8.109, 7.169, 8.771]], "Zr": [[0.346, 3.903, 1.245], [3.009, 10.639, 8.061], [7.014, 5.345, 6.402], [7.196, 2.217, 4.6], [5.0, 10.091, 4.542], [6.906, 10.749, 7.205], [2.3, 0.103, 2.166], [9.857, 0.535, 3.367], [3.925, 3.193, 2.681], [6.512, 2.88, 8.566], [1.227, 6.905, 8.965], [9.932, 0.856, 7.257], [9.116, 6.606, 1.322]]}}, "structure_relaxed_by_dft": {"cubic_cell_side_angstrom": 10.831, "positions_angstrom": {"Hf": [[9.47, 5.577, 4.386], [2.166, 5.008, 4.584], [3.803, 8.259, 0.289], [4.38, 2.536, 5.993], [8.561, 1.492, 10.547], [0.625, 8.318, 3.375], [9.589, 7.929, 7.566], [10.344, 9.522, 0.348], [1.587, 1.073, 5.153], [5.474, 5.205, 0.029], [3.058, 3.511, 9.191], [7.784, 8.151, 4.491], [7.096, 10.157, 1.897], [4.24, 6.113, 7.951], [0.824, 1.4, 9.91], [10.734, 4.063, 7.346], [6.85, 8.177, 10.027], [4.996, 6.831, 3.385], [4.81, 0.847, 10.467], [8.531, 5.226, 9.366], [2.521, 8.036, 5.897]], "O": [[6.699, 0.918, 0.358], [6.214, 0.455, 3.27], [9.938, 7.702, 4.418], [6.407, 6.376, 4.653], [10.24, 5.911, 8.304], [1.614, 4.735, 8.274], [3.039, 9.11, 1.976], [5.711, 6.736, 6.97], [5.583, 0.857, 5.769], [6.345, 4.966, 8.765], [6.688, 9.604, 8.781], [5.269, 2.895, 4.154], [2.861, 1.468, 9.366], [8.613, 2.071, 3.218], [6.202, 8.647, 3.159], [4.05, 8.163, 4.471], [1.952, 4.052, 2.516], [6.328, 3.279, 6.493], [8.959, 0.093, 1.26], [1.294, 10.683, 0.234], [5.333, 1.057, 8.364], [3.963, 5.146, 3.664], [10.516, 0.264, 5.262], [10.011, 5.187, 0.029], [8.371, 8.533, 0.602], [4.776, 6.712, 1.347], [10.209, 5.138, 2.604], [4.983, 2.97, 10.011], [8.2, 1.191, 5.987], [2.73, 3.03, 4.847], [2.107, 7.399, 10.616], [8.526, 6.755, 6.08], [5.113, 7.222, 9.712], [5.714, 9.349, 0.595], [8.165, 6.651, 3.032], [0.374, 2.353, 6.3], [8.522, 9.76, 3.479], [8.075, 4.239, 4.818], [8.579, 4.239, 7.56], [10.297, 2.215, 0.638], [9.896, 0.17, 9.707], [10.559, 8.292, 9.455], [5.225, 4.012, 1.565], [3.701, 5.247, 9.872], [8.966, 9.776, 7.204], [0.684, 7.789, 6.973], [0.297, 10.043, 2.322], [3.04, 5.996, 6.136], [7.845, 3.376, 10.146], [1.608, 3.268, 10.616], [3.372, 0.52, 3.937], [0.223, 4.909, 5.464], [7.378, 6.072, 0.175], [2.943, 7.703, 8.034], [1.583, 9.519, 4.714], [0.967, 1.447, 3.232], [10.726, 7.754, 1.487], [3.674, 1.413, 1.295], [1.774, 6.893, 4.045], [6.617, 9.313, 5.696], [3.784, 9.967, 9.878], [4.109, 3.927, 7.493], [2.973, 1.304, 6.692], [7.961, 1.34, 8.49], [3.721, 9.654, 6.437], [10.428, 2.5, 8.658], [1.016, 0.096, 8.021], [8.087, 7.155, 8.751]], "Zr": [[0.353, 3.896, 1.254], [3.006, 10.591, 8.055], [7.003, 5.342, 6.384], [7.189, 2.236, 4.594], [4.989, 10.064, 4.519], [6.887, 10.731, 7.185], [2.288, 0.098, 2.166], [9.836, 0.546, 3.352], [3.906, 3.182, 2.698], [6.508, 2.884, 8.545], [1.222, 6.896, 8.933], [9.914, 0.835, 7.25], [9.096, 6.595, 1.328]]}}, "run_times": ["melt and quench on the learned potential PET-MAD-S 1.6, 2 runs (99 atoms): 6,845 to 6,940 s each on 4 vCPUs (AMD EPYC).", "r²SCAN+rVV10 relaxation in VASP, 6 runs (99 to 102 atoms): 305 to 426 s each on 16 vCPUs (AMD EPYC, Intel Xeon).", "r²SCAN response to a field in VASP, 4 runs (99 to 102 atoms): 1,109 to 2,073 s each on 16 vCPUs (AMD EPYC, Intel Xeon).", "r²SCAN+rVV10 force constants in VASP, 4 runs (99 to 102 atoms): 506 to 821 s each on 16 vCPUs (AMD EPYC, Intel Xeon).", "r²SCAN+rVV10 elastic constants in VASP, 6 runs (99 to 102 atoms): 877 to 1,688 s each on 16 vCPUs (AMD EPYC, Intel Xeon).", "HSE06 levels in VASP, 4 runs (99 to 102 atoms): 206 to 380 s each on 16 vCPUs (AMD EPYC).", "r²SCAN optical spectrum in VASP, 4 runs (99 to 102 atoms): 489 to 1,205 s each on 16 vCPUs (AMD EPYC, Intel Xeon).", "melt and quench on the learned potential PET-MAD-S 1.6 (with VASP's single points, to correct its pressure), 4 runs (99 to 102 atoms): 5,967 to 8,184 s each on 4 vCPUs (AMD EPYC)."]}